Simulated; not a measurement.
{"formula": "Sr5Ca2Sn3N2", "space_group": "Cmmm", "property": "Bader charges", "method": {"name": "r²SCAN, with Bader's analysis of the density", "program": "our DFT code", "known_error": "In our tests on over 100 crystals, our DFT code's and VASP's mean charges of an element differed by 0.01 e in the median, and by about 0.3 e at most, in perchlorates, where our DFT code's match a calculation with all the electrons."}, "notes": ["Sites are numbered by element in the order of the structure's list, and are given only where an element's atoms differ by 0.05 e or more.", "A Bader charge is not an oxidation state: in a salt it's usually smaller, and in an alloy it also counts how the atoms share the space.", "Our own script averages the atoms' charges, and gives any maximum of the density on a bond between two like atoms of a non-metal or metalloid to those atoms.", "Electrons between the atoms, as in an electride, count as an atom's unless the density has a maximum there.", "The values leave out spin–orbit coupling."], "structure": {"cell": {"a": 5.161, "b": 24.661, "c": 5.222}, "sites": [["Sr", "2a", 0, 0, 0], ["Sr", "4i", 0, 0.3985, 0], ["Sr", "4j", 0, 0.1014, 0.5], ["Ca", "4i", 0, 0.201, 0], ["Sn", "2c", 0.5, 0, 0.5], ["Sn", "4j", 0, 0.2877, 0.5], ["N", "4i", 0, 0.1102, 0]], "relaxed_in": "r²SCAN", "starting_structure": "a calculated one from the Open Quantum Materials Database"}, "values": {"mean_charges_e": {"Sr": 1.33, "Ca": 1.33, "Sn": -1.76, "N": -2.02}, "charges_of_unlike_sites_e": {"Sn1": -2.43, "Sn2": -1.43}, "mean_basin_volumes_Å3": {"Sr": 20.7, "Ca": 15.9, "Sn": 51.8, "N": 20.9}}, "ground_state": {"method": "r²SCAN", "program": "our DFT code", "energy_above_hull_meV_per_atom": 14, "magnetic_order": "none"}, "notes_on_the_results": {"notes": ["The remaining notes are on the crystal's structure and ground state.", "Another structure of this formula, one from OQMD in space group Cmmm too but with its atoms arranged differently, lies 9 meV per atom below the crystal."]}, "run_times": {"this_property": ["Our DFT code, r²SCAN single point with Bader charges (12 atoms, 320 k-points): 19 s on 16 vCPUs (Intel Xeon)."]}}